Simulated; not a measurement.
{"formula": "LiOH", "space_group": "P4/nmm", "property": "infrared spectrum", "method": {"name": "r²SCAN+rVV10, from the harmonic vibrations at Γ and the Born charges, with the response to a field in r²SCAN", "program": "dft", "known_error": "In our tests of r²SCAN on 200 measured infrared and Raman lines of 41 crystals, half of the frequencies were within 1.6% and nine in ten within 7%, soft ones worst, but no intensity was compared with a measurement."}, "notes": ["By symmetry, the optical modes are 2A1g + B1g + 3Eg, seen in Raman spectra alone; and 2A2u + 2Eu, seen in infrared spectra alone.", "Only a few kinds of bond are examined in naming a mode's motion, so it may also stretch others.", "The lines are at their harmonic, transverse frequencies. Stability away from Γ wasn't calculated. Intensities are areas, averaged over directions and for a mole of the formula as it's written. A relative one has the largest as 100, and is null where symmetry forbids the line. Brackets give the direction of the field that is absorbed. Only the main shares of the kinetic energy are given.", "Harmonic stretches of bonds to H lie several per cent above the real ones.", "The remaining notes are on the crystal's structure and ground state.", "A real form can lie above another if it is made at high pressure or temperature. DFT can also misrank two forms, as r²SCAN puts rutile above anatase, and hcp Co above bcc.", "The gap in r²SCAN+rVV10 is typically 20 to 30% too narrow, by our tests."], "structure": {"origin_choice": 2, "cell": {"a": 3.497, "c": 4.17}, "sites": [["Li", "2a", 0.75, 0.25, 0], ["O", "2c", 0.25, 0.25, 0.2028], ["H", "2c", 0.25, 0.25, 0.4332]], "relaxed_in": "r²SCAN+rVV10", "starting_structure": "a measured one from the Crystallography Open Database"}, "values": {"infrared_active_lines": 4, "strongest_line_cm-1": 345, "its_intensity_km_per_mol": 477, "total_intensity_km_per_mol": 1015, "highest_polar_longitudinal_frequency_cm-1": 3839, "lines": [{"frequency_cm-1": 289, "symmetry": "Eg", "relative_intensity": null, "raman_active": true, "kinetic_energy": "O 92%", "motion": "shifts OH groups"}, {"frequency_cm-1": 325, "symmetry": "B1g", "relative_intensity": null, "raman_active": true, "kinetic_energy": "Li 100%"}, {"frequency_cm-1": 345, "symmetry": "Eu (⊥ c)", "relative_intensity": 100, "raman_active": false, "kinetic_energy": "H 93%", "motion": "turns OH groups"}, {"frequency_cm-1": 357, "symmetry": "A1g", "relative_intensity": null, "raman_active": true, "kinetic_energy": "O 94%", "motion": "shifts OH groups"}, {"frequency_cm-1": 486, "symmetry": "Eu (⊥ c)", "relative_intensity": 71, "raman_active": false, "kinetic_energy": "Li 71%, O 26%"}, {"frequency_cm-1": 542, "symmetry": "A2u (∥ c)", "relative_intensity": 33, "raman_active": false, "kinetic_energy": "Li 71%, O 28%"}, {"frequency_cm-1": 564, "symmetry": "Eg", "relative_intensity": null, "raman_active": true, "kinetic_energy": "Li 77%"}, {"frequency_cm-1": 643, "symmetry": "Eg", "relative_intensity": null, "raman_active": true, "kinetic_energy": "H 82%, Li 17%", "motion": "turns OH groups"}, {"frequency_cm-1": 3825, "symmetry": "A1g", "relative_intensity": null, "raman_active": true, "kinetic_energy": "H 94%", "motion": "stretches O–H"}, {"frequency_cm-1": 3835, "symmetry": "A2u (∥ c)", "relative_intensity": 8, "raman_active": false, "kinetic_energy": "H 94%", "motion": "stretches O–H"}]}, "measured": ["The measured highest infrared-active phonon that isn't an LO mode is 3678 cm⁻¹, an O–H stretch, by infrared absorption, on a thin solid layer (Jones, The Journal of Chemical Physics, 1954).", "A measured frequency includes anharmonicity, which a harmonic one leaves out, and a mode that the measurement doesn't see can lie higher."], "ground_state": {"method": "r²SCAN+rVV10", "program": "dft", "energy_above_hull_meV_per_atom": 7, "magnetic_order": "none"}, "notes_on_the_results": {"notes": ["The Born charges, as means over directions and each element's atoms, are 0.94 for Li, −1.26 for O and 0.32 for H.", "The remaining notes are on the crystal's structure and ground state.", "Its volume ends 6% smaller than in the measured structure from which it began. The calculation leaves out thermal and zero-point expansion.", "The crystal lies 7 meV per atom above another structure of this formula, one from our own calculations in space group P4_2/mbc."]}, "run_times": {"this_property": ["r²SCAN+rVV10 finite-difference Γ-point phonons with their ground state (6 atoms, 192 k-points): 19 s on 4 vCPUs (AMD EPYC).", "r²SCAN DFPT permittivity and Born charges with their ground state (6 atoms, 192 k-points, further k-points of its own for the field's response): 6 s on 4 vCPUs (AMD EPYC).", "Together these used 1.7 vCPU-minutes."]}}